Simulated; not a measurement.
{"formula": "NaAlSiO4", "space_group": "P2_13", "property": "electric field gradients and quadrupole couplings", "method": {"name": "r²SCAN", "program": "dft", "known_error": "In our tests on 74 crystals, 83 quadrupole couplings of various elements lay typically 10% from the measured ones, and within 25% four times in five, though small ones can be far off."}, "notes": ["The gradients are for atoms at rest. Vzz is the tensor's principal value of largest size. A coupling is the size of eQVzz/h, for the isotope's tabulated quadrupole moment Q (Stone, IAEA, INDC(NDS)-0833, 2021). A site's number counts its element's sites in the structure's order.", "The remaining notes are on the crystal's structure and ground state.", "A real form can lie above another if it is made at high pressure or temperature. DFT can also misrank two forms, as r²SCAN puts rutile above anatase, and hcp Co above bcc.", "The gap in r²SCAN is typically 20 to 30% too narrow, by our tests."], "caution": "The crystal's structure or ground state is in some doubt; see the notes after the results.", "structure": {"cell": {"a": 7.335}, "sites": [["Na", "4a", 0.2732, 0.2732, 0.2732], ["Al", "4a", 0.7843, 0.7843, 0.7843], ["Si", "4a", 0.5226, 0.5226, 0.5226], ["O", "4a", 0.6486, 0.6486, 0.6486], ["O", "12b", 0.0277, 0.372, 0.8343]], "relaxed_in": "r²SCAN", "starting_structure": "a calculated one from the Materials Project"}, "values": {"sites": {"Na": {"Vzz_1e21_V_per_m2": 2.45, "asymmetry": 0.0, "isotope": "23Na", "quadrupole_coupling_size_MHz": 6.16, "highest_NQR_line_MHz": 3.08}, "Al": {"Vzz_1e21_V_per_m2": -0.48, "asymmetry": 0.0, "Vzz_axis": "along ⟨111⟩ (towards a neighbouring O)", "isotope": "27Al", "quadrupole_coupling_size_MHz": 1.7, "highest_NQR_line_MHz": 0.511}, "Si": {"Vzz_1e21_V_per_m2": -0.78, "asymmetry": 0.0}, "O1": {"Vzz_1e21_V_per_m2": 6.83, "asymmetry": 0.0, "isotope": "17O", "quadrupole_coupling_size_MHz": 4.23, "highest_NQR_line_MHz": 1.27}, "O2": {"Vzz_1e21_V_per_m2": 6.05, "asymmetry": 0.25, "isotope": "17O", "quadrupole_coupling_size_MHz": 3.74, "highest_NQR_line_MHz": 1.11}}}, "ground_state": {"method": "r²SCAN", "program": "dft", "energy_above_hull_meV_per_atom": 18, "magnetic_order": "none"}, "notes_on_the_results": {"notes": ["Among the atoms of Al, Vzz lies along 4 different directions.", "By Löwdin's projections, Al's p orbital along the axis of Vzz holds 0.40 electrons, and the two across it 0.39 each on average. These counts move charge from anions to cations, so they compare only between sites with like neighbours, and to about 0.03 electron. In our tests an imbalance of under 0.2 electron followed the gradient poorly.", "The remaining notes are on the crystal's structure and ground state.", "The crystal lies 18 meV per atom above another structure of this formula, a measured one (COD 2100988) in space group Pca2_1."]}, "run_times": {"this_property": ["r²SCAN single point with electric field gradients (28 atoms, 5×5×5 k-mesh): 14 s on 4 vCPUs (AMD EPYC).", "r²SCAN single point (28 atoms, 5×5×5 k-mesh): 25 s on 4 vCPUs (AMD EPYC).", "Together these used 2.6 vCPU-minutes."]}}